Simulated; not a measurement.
{"formula": "Zn2CrV3O8", "space_group": "R-3", "property": "refractive index and optical absorption", "method": {"name": "r²SCAN+U by independent particles, moved to HSE06's gap, without excitons, local fields, phonons or spin–orbit coupling", "program": "dft", "known_error": "We have no test on magnets, and in our tests on 54 other crystals with direct gaps over 1.2 eV, it missed the refractive index measured below the gap by 3% on average."}, "notes": ["The onsets share the error of HSE06's gap. In our tests on 44 magnetic insulators of 3d metals, HSE06 missed the measured gap, mostly an edge of absorption, by 0.7 eV on average, and was usually too wide.", "Coordinates of k are in the reciprocal axes of the conventional cell.", "The remaining notes are on the crystal's structure and ground state.", "In our tests on oxides, the gap in r²SCAN with a U missed measured ones by 0.5 eV on average, and was about as often too wide as too narrow.", "r²SCAN+U can choose the wrong magnetic order, or give one to a crystal that really has none.", "With a U, an order of the d orbitals can distort a crystal far more than it really does."], "caution": "Some of these results are doubtful; see the notes after them.", "values": {"refractive_index_at_long_wavelengths": 2.13, "electronic_permittivity": 4.53, "refractive_index_at_589_nm": 2.23, "refractive_index_at_589_nm_by_polarisation": {"across c": 2.27, "along c": 2.13}, "birefringence_at_long_wavelengths": 0.076, "birefringence_at_589_nm": 0.136, "abbe_number": 11, "onset_of_direct_absorption_at_1_per_μm_eV": 2.93, "onset_above_band_gap_eV": 0.2, "onset_of_direct_absorption_at_10_per_μm_eV": 2.95, "direct_absorption_at_589_nm_per_μm": 0, "efficiency_of_an_ideal_solar_cell_0.5_μm_thick_by_direct_absorption_percent": 5.1}, "structure": {"cell": {"a": 5.936, "c": 14.521}, "sites": [["Zn", "6c", 0, 0, 0.3749], ["Cr", "3a", 0, 0, 0], ["V", "9d", 0.5, 0, 0.5], ["O", "6c", 0, 0, 0.2388], ["O", "18f", 0.0279, 0.5061, 0.7517]], "relaxed_in": "r²SCAN+U (U = 1 eV on Cr and 1 eV on V)", "starting_structure": "a guess, made by putting other elements into another crystal's structure, and relaxing or resizing it with learned potentials"}, "ground_state": {"method": "r²SCAN+U", "program": "dft", "energy_above_hull_meV_per_atom": 2, "magnetic_order": "ferrimagnetic"}, "notes_on_the_results": {"notes": ["Every transition is moved up by 1.58 eV, which makes the least direct gap 2.93 eV, as in HSE06. The band gap in HSE06 is 2.73 eV, and without phonons nothing is absorbed between the two.", "The transition across r²SCAN+U's least direct gap, at a point near k = (0.25, 0.2, 1.42), is weak: its Kane energy 2|p|²/m is 0.03 eV, as a mean over polarisations (0.04 across c and 0.00 along c). No transition at that point up to 3.0 eV higher has a mean Kane energy of 1 eV. But absorption is strong just above that gap, so the transition across the least direct gap doesn't describe the edge.", "Up to 10 eV, the mean ε₂, smoothed, has peaks of 2.6 at 3.3 eV and 6.7 at 9.1 eV.", "Sunlight (AM1.5G) offers 3.7 mA/cm² above the band gap of 2.73 eV, of which a film 500 nm thick on a mirror, with no reflection at its front, absorbs 2.3 by direct transitions. With only the radiative loss of a perfect absorber with that gap, a film's efficiency would be 5.1%. That is as uncertain as the absorption near the edge.", "The shift exceeds the gap that it corrects, so the strength of the absorption near the edge is uncertain. Where that absorption is strong, the index is uncertain too, even at long wavelengths. In a magnet one shift for all transitions is crude, and those within an ion's own shell, which colour many such crystals, are missing.", "The remaining notes are on the crystal's structure and ground state.", "The crystal's structure is within 0.1 Å of space group R-3m.", "The crystal's relaxation began in space group R-3m with 14 atoms in the primitive cell, and didn't keep that symmetry."]}, "run_times": {"this_property": ["HSE06 single point with band energies (14 atoms, 4×4×4 k-mesh, bands at 2 k-points, spin-polarised): 54 s on 16 vCPUs (AMD EPYC).", "r²SCAN+U single point with independent-particle optics, 2 runs (14 atoms, 7×7×7 k-mesh, spin-polarised): 31 s (1 k-point for the optics, 38 empty bands) and 9.7 min (56 empty bands) on 16 vCPUs.", "Together these used 3.0 vCPU-hours."]}}